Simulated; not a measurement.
{"title": "H* + H* → H₂(g), at two neighbouring rebonded atoms at a step's foot (Si–H and Ge–H) on H-covered Si(001)-2×1 with rebonded SB steps", "sort": "recombinative desorption", "process": "epitaxy on Si from the vapour, or its doping, pretreatment or contamination", "equation": "H* + H* → H₂(g)", "surface": "H-covered Si(001)-2×1 with rebonded SB steps: a strip of the top layer, three dimers long, that repeats every eight surface spacings. The steps cross its dimer rows, and the lower terrace's first atoms are bonded to their edges. Each dangling bond bears H. The site is two neighbouring rebonded atoms at a step's foot (Si and Ge), which each bear H. In the equation, * marks a group on the surface.", "series": [{"series": "recombinative desorption, as the face changes (reaction: H* + H* → H₂(g); crystal: Si; cover of the other sites: H; site's atoms: Si and Ge)", "what_changes": "the face", "here": "(001)-2×1 with rebonded SB steps, at two neighbouring rebonded atoms at a step's foot (Si–H and Ge–H)"}, {"series": "recombinative desorption, as the site's atoms change (reaction: H* + H* → H₂(g); crystal: Si; face: (001)-2×1 with rebonded SB steps; cover of the other sites: H; site: two neighbouring rebonded atoms at a step's foot)", "what_changes": "the site's atoms", "here": "at two neighbouring rebonded atoms at a step's foot (Si–H and Ge–H)"}, {"series": "recombinative desorption, as the cover of the other sites changes (reaction: H* + H* → H₂(g); crystal: Si; face: (001)-2×1 with rebonded SB steps; at two neighbouring rebonded atoms at a step's foot (Si–H and Ge–H))", "what_changes": "the cover of the other sites", "here": "H"}, {"series": "recombinative desorption, as the reaction changes (crystal: Si; face: (001)-2×1 with rebonded SB steps; cover of the other sites: H; site: two neighbouring rebonded atoms at a step's foot; site's atoms: Si and Ge)", "what_changes": "the reaction", "here": "H* + H* → H₂(g), at two neighbouring rebonded atoms at a step's foot (Si–H and Ge–H)"}, {"series": "recombinative desorption, as the site changes (reaction: H* + H* → H₂(g); crystal: Si; face: (001)-2×1 with rebonded SB steps; cover of the other sites: H; site's atoms: Si and Ge)", "what_changes": "the site", "here": "at two neighbouring rebonded atoms at a step's foot (Si–H and Ge–H)"}], "method": {"slab": "The slab has 7 atomic layers, and was built at the bulk's r²SCAN+rVV10 lattice constants. Its lowest two layers are held, as is the underside's ending of H. The top's reconstruction and cover were chosen, and weren't tested against others. For this record DFT relaxed all but the 128 held atoms of the slab's 296 (GeSi₂₀₃H₉₂), in a periodic cell of 15.37 by 30.75 Å at 90° (4.73 nm²) that is 22.5 Å high.", "dft": "Plane-wave PAW DFT in our DFT code, with a cutoff of 510 eV (around which the plane waves fade out), the single k-point (0.25, 0.25), Gaussian smearing of 0.02 eV and a dipole correction. Each gas is one molecule in a box, at the same cutoff. Structures were converged on r²SCAN+rVV10's own forces, to 0.03 eV/Å unless a doubt says otherwise, by our optimiser, in which a learned potential only chooses the next point. Each energy is then a single point with a search for lower electronic states, magnetic ones included. The values in HSE06-D3(BJ), rev-vdW-DF2 and RPBE are such single points on r²SCAN+rVV10's structures, and not those methods' own minima or saddles. RPBE has no dispersion term, so can put a state that dispersion binds, as it does a large adsorbed molecule, far too high.", "search": "Paths were searched with the potential PET-MAD (PET-MAD-S 1.6, learned from r²SCAN without spin), with D3(BJ) added. From 1 choice of reacting atoms it relaxed 95 poses with the bonds half made, tried to climb from 1 of them to saddles, and drove the bonds from 10 other starts, and found 11 paths, repeats included. One of the lowest paths was then tried in DFT. Each saddle has a negative curvature in DFT, and was followed down on both sides. A lower path, or another reaction altogether, may exist.", "zero_point_terms": "They are harmonic, from the vibrations of 9 atoms at and around the reacting bonds, with all the others held. Each is for r²SCAN+rVV10's own states, and needn't suit a method whose value is between others."}, "known_errors": ["This sort of step missed our check against measurements. Against 6 measured barriers to the desorption of H₂ from Si, Ge and diamond, and of HCl and HBr from Ge, with zero-point terms added and the lowest of our mechanisms for each, r²SCAN+rVV10 was off by 0.33 eV on average (15% of their mean size), and too high in 4. On the same structures the error was 0.34 eV (15%) in HSE06-D3(BJ), 0.43 eV (19%) in rev-vdW-DF2, 0.49 eV (21%) in RPBE. Of 8 differences over 0.3 eV between those cases, r²SCAN+rVV10 had the right sign in 8, and was off by 0.63 eV (39%) on average. Most of the references rest on desorption peaks with an assumed prefactor, and are uncertain by about 15%. The largest misses, on diamond, are each for one mechanism. ", "In 94 random steps of this kind, a second search with two to four times the tries found a path more than 0.1 eV lower, or one with no barrier, in 6, where barriers averaged 1.0 eV. Six slower ones hadn't ended, and neither search can find a mechanism that wasn't among its routes.", "On our structures, mostly of non-metals, VASP's single points repeated 133 of r²SCAN+rVV10's barriers to 0.008 eV on average (1% of their mean size), and 159 reaction energies to 0.012 eV (1%). A finer k-mesh moved such values by under 0.01 eV on average (under 1%), and by 0.17 eV at most.", "Energies are electronic ones, extrapolated to no smearing, with no zero-point, thermal or entropy terms and no spin–orbit coupling. They hold for this slab and coverage, and the slab's size wasn't varied for this case."], "reacting_bonds": {"site_and_mechanism": "the two groups join and leave", "bonds_to_form": ["H295–H296"], "bonds_to_break": ["Si23–H295", "Ge24–H296"]}, "outcome": "One saddle was found on the path.", "values": [{"quantity": "barrier", "definition": "The energy of the saddle less that of the surface before the step.", "eV": {"r²SCAN+rVV10": 2.0, "HSE06-D3(BJ)": 1.99, "rev-vdW-DF2": 1.69, "RPBE": 1.74}, "agreement": "The slab's 3 methods with dispersion span 0.31 eV, or 16% of r²SCAN+rVV10's value.", "zero_point_term_to_add_eV": {"r²SCAN+rVV10": -0.09}}, {"quantity": "reverse barrier", "definition": "The energy of the saddle less that of the path's end.", "eV": {"r²SCAN+rVV10": 0.03, "HSE06-D3(BJ)": 0.02, "rev-vdW-DF2": -0.1, "RPBE": 0.0}, "agreement": "The slab's 3 methods with dispersion lie on both sides of zero, and span 0.13 eV.", "zero_point_term_to_add_eV": {"r²SCAN+rVV10": 0.03}}, {"quantity": "largest rise", "definition": "Each method's own largest rise from one state to a later one, between the reactants and the products, among the states that it calculated. In r²SCAN+rVV10 it's from the surface before the step to the products apart.", "eV": {"r²SCAN+rVV10": 2.01, "HSE06-D3(BJ)": 2.04, "rev-vdW-DF2": 1.87, "RPBE": 1.74}, "agreement": "The slab's 3 methods with dispersion span 0.17 eV, or 8% of r²SCAN+rVV10's value.", "zero_point_term_to_add_eV": {"r²SCAN+rVV10": -0.15}}, {"quantity": "reaction energy", "definition": "The energy of the products apart less that of the surface before the step. It's negative where the step releases energy. The surface after is the lowest of 3 relaxed forms.", "eV": {"r²SCAN+rVV10": 2.01, "HSE06-D3(BJ)": 2.04, "rev-vdW-DF2": 1.87, "RPBE": 1.72}, "agreement": "The slab's 3 methods with dispersion agree on the sign, and span 0.17 eV, or 8% of r²SCAN+rVV10's value. RPBE, without dispersion, has the same sign as r²SCAN+rVV10.", "zero_point_term_to_add_eV": {"r²SCAN+rVV10": -0.15}}, {"quantity": "reaction energy before anything leaves", "definition": "The energy of the path's end less that of the surface before the step.", "eV": {"r²SCAN+rVV10": 1.97, "HSE06-D3(BJ)": 1.97, "rev-vdW-DF2": 1.79, "RPBE": 1.74}, "agreement": "The slab's 3 methods with dispersion agree on the sign, and span 0.18 eV, or 9% of r²SCAN+rVV10's value. RPBE, without dispersion, has the same sign as r²SCAN+rVV10.", "zero_point_term_to_add_eV": {"r²SCAN+rVV10": -0.11}}, {"quantity": "desorption energy of what leaves", "definition": "The energy of the products apart less that of the path's end. It includes the surface's relaxation afterwards, and no barrier to it was searched for.", "eV": {"r²SCAN+rVV10": 0.04, "HSE06-D3(BJ)": 0.07, "rev-vdW-DF2": 0.08, "RPBE": -0.01}, "agreement": "The slab's 3 methods with dispersion agree on the sign, and span 0.04 eV.", "zero_point_term_to_add_eV": {"r²SCAN+rVV10": -0.03}}], "rate_constants": {"about": "log₁₀ of rates in s⁻¹ over one saddle at one site, by harmonic transition-state theory. Each takes its method's energies, and r²SCAN+rVV10's quantum vibrations of the atoms that the zero-point terms cover, with those under 50 cm⁻¹ raised to that. The spread is that of the methods with dispersion. It isn't the whole error, since tunnelling, other paths, anharmonic motion and the other atoms' entropy are left out. None is given where a barrier is too low for the theory, or from a molecule that the method binds by under 3kT. They haven't been checked against measurements, and aren't rates of growth or etching.", "tables": [{"of": "From the surface before the step over the saddle.", "rates": [{"celsius": 400, "log10_per_second": {"r²SCAN+rVV10": -0.5, "HSE06-D3(BJ)": -0.5, "rev-vdW-DF2": 1.8, "RPBE": 1.5}, "spread_in_decades": 2.3}, {"celsius": 600, "log10_per_second": {"r²SCAN+rVV10": 2.9, "HSE06-D3(BJ)": 3.0, "rev-vdW-DF2": 4.7, "RPBE": 4.4}, "spread_in_decades": 1.8}, {"celsius": 800, "log10_per_second": {"r²SCAN+rVV10": 5.1, "HSE06-D3(BJ)": 5.1, "rev-vdW-DF2": 6.5, "RPBE": 6.3}, "spread_in_decades": 1.4}, {"celsius": 1000, "log10_per_second": {"r²SCAN+rVV10": 6.6, "HSE06-D3(BJ)": 6.6, "rev-vdW-DF2": 7.8, "RPBE": 7.6}, "spread_in_decades": 1.2}]}]}, "states": {"about": "All of these are r²SCAN+rVV10's, unless a key names another method. An atom's number is its place in the cell, and a bonded neighbour is any atom within about 1.3 times the sum of the covalent radii, which at a saddle can be a mere contact. Energies count from the surface before the step, with any arriving gas far away. An imaginary wavenumber is from DFT's curvature along a direction that the optimiser's model gave, so its size is a lower limit. Stiff vibrations are the harmonic ones above 1300 cm⁻¹, of the atoms around the reacting bonds alone. Bader's charges are left out where their basins were doubtful, and on a slab with covalent bonds between like atoms, where their signs can mislead. Löwdin's are on another scale, and are too positive by the electrons that their orbitals miss, as their mean shows. Atoms' moments are Hirshfeld's. A slab's gap and edges are those of the whole thin slab at its k-points, surface states and underside included, so they aren't the material's own. Those points omit Γ, so they can overstate even the slab's gap, and serve only to compare states. Where a molecule has no bound empty level, its LUMO is a state of its box. The dipole is the whole cell's, and is positive where its positive end is on top.", "in_order": [{"state": "the surface before the step", "is": "a minimum", "energy_eV": 0.0, "lengths_Å": {"H295–H296": 3.77, "Si23–H295": 1.49, "Ge24–H296": 1.54}, "stiff_vibrations_per_cm": [2053, 2157], "bonded_neighbours_Å": {"Si23": "H295 1.49, Si55 2.38, Si54 2.39, Si27 2.51", "Ge24": "H296 1.54, Si55 2.43, Si56 2.44, Si28 2.55", "H295": "Si23 1.49", "H296": "Ge24 1.54"}, "loewdin_charges_e": {"Si23": 0.17, "Ge24": 0.05, "H295": -0.04, "H296": -0.02, "mean of all atoms": 0.04}, "gap_eV": {"r²SCAN+rVV10": 1.42, "HSE06-D3(BJ)": 1.86}, "band_edges_from_the_vacuum_eV": {"r²SCAN+rVV10": {"highest_filled": -5.29, "lowest_empty": -3.86}, "HSE06-D3(BJ)": {"highest_filled": -5.52, "lowest_empty": -3.66}}, "dipole_e_Å": 0.47}, {"state": "the path's start", "is": "a minimum", "energy_eV": 0.0, "lengths_Å": {"H295–H296": 3.76, "Si23–H295": 1.49, "Ge24–H296": 1.54}}, {"state": "the saddle", "is": "a saddle", "energy_eV": 2.0, "lengths_Å": {"H295–H296": 0.79, "Si23–H295": 2.34, "Ge24–H296": 2.37}, "angles_deg": {"Si23–H295–H296": 129, "Ge24–H296–H295": 129}, "imaginary_wavenumber_per_cm": 226, "stiff_vibrations_per_cm": [3450], "bonded_neighbours_Å": {"Si23": "Si55 2.35, Si54 2.39, Si27 2.51", "Ge24": "Si55 2.43, Si56 2.46, Si28 2.59", "H295": "H296 0.79", "H296": "H295 0.79"}, "loewdin_charges_e": {"Si23": 0.06, "Ge24": -0.05, "H295": 0.01, "H296": 0.03, "mean of all atoms": 0.04}, "moments_muB": {"cell": 0.0, "Si23": -0.32, "Ge24": 0.29}, "gap_eV": {"r²SCAN+rVV10": 1.07, "HSE06-D3(BJ)": 1.35}, "dipole_e_Å": 0.46}, {"state": "the path's end", "is": "a minimum", "energy_eV": 1.97, "lengths_Å": {"H295–H296": 0.75, "Si23–H295": 3.1, "Ge24–H296": 3.11}, "stiff_vibrations_per_cm": [4330], "bonded_neighbours_Å": {"Si23": "Si55 2.36, Si54 2.38, Si27 2.51", "Ge24": "Si55 2.43, Si56 2.44, Si28 2.58", "H295": "H296 0.75", "H296": "H295 0.75"}, "loewdin_charges_e": {"Si23": 0.04, "Ge24": -0.03, "H295": 0.03, "H296": 0.03, "mean of all atoms": 0.04}, "moments_muB": {"cell": 0.0, "Si23": -0.54, "Ge24": 0.49}, "gap_eV": {"r²SCAN+rVV10": 1.05, "HSE06-D3(BJ)": 1.38}, "dipole_e_Å": 0.46}, {"state": "the surface after the step", "is": "a minimum", "bonded_neighbours_Å": {"Si23": "Si55 2.37, Si54 2.38, Si27 2.51", "Ge24": "Si55 2.44, Si56 2.44, Si28 2.58"}, "loewdin_charges_e": {"Si23": 0.04, "Ge24": -0.03, "mean of all atoms": 0.04}, "moments_muB": {"cell": 0.0, "Si23": -0.58, "Ge24": 0.53}, "gap_eV": {"r²SCAN+rVV10": 1.03, "HSE06-D3(BJ)": 1.36}, "band_edges_from_the_vacuum_eV": {"r²SCAN+rVV10": {"highest_filled": -5.08, "lowest_empty": -4.05}, "HSE06-D3(BJ)": {"highest_filled": -5.25, "lowest_empty": -3.89}}, "dipole_e_Å": 0.46}, {"state": "the leaving gas", "is": "a molecule of H₂", "lengths_Å": {"H295–H296": 0.74}, "stiff_vibrations_per_cm": [4430], "bonded_neighbours_Å": {"H295": "H296 0.74", "H296": "H295 0.74"}, "loewdin_charges_e": {"H295": 0.04, "H296": 0.04, "mean of all atoms": 0.04}, "homo_lumo_gap_eV": {"r²SCAN+rVV10": 10.91, "HSE06-D3(BJ)": 11.49}}]}, "structures": {"about": "Positions in Å of the reacting groups and the atoms that hold them, with the vacuum along +z. The slab is periodic in its plane, so two bonded atoms may be printed a cell apart. The minima and saddles are r²SCAN+rVV10's.", "the path's start": "Si23 7.70 10.63 13.74; Ge24 11.51 10.62 13.77; Si27 7.75 13.14 13.57; Si28 11.47 13.16 13.57; Si54 5.76 9.88 12.56; Si55 9.58 9.84 12.52; Si56 13.48 9.87 12.55; H295 7.73 10.14 15.14; H296 11.49 10.11 15.22", "the saddle": "Si23 7.73 10.66 13.64; Ge24 11.48 10.60 13.82; Si27 7.75 13.17 13.55; Si28 11.47 13.19 13.58; Si54 5.75 9.86 12.57; Si55 9.60 9.81 12.50; Si56 13.47 9.86 12.57; H295 9.10 10.35 15.51; H296 9.89 10.33 15.56", "the path's end": "Si23 7.69 10.65 13.68; Ge24 11.52 10.62 13.79; Si27 7.75 13.16 13.56; Si28 11.47 13.19 13.58; Si54 5.75 9.87 12.55; Si55 9.59 9.81 12.55; Si56 13.48 9.86 12.54; H295 9.17 10.34 16.38; H296 9.91 10.33 16.43"}, "run_times": ["relaxations with the learned potential PET-MAD and D3(BJ) (296 atoms): 93 s on 8 vCPUs (AMD EPYC).", "search for the step's paths with the learned potential PET-MAD and D3(BJ) (296 atoms): 1,922 s on 16 vCPUs (AMD EPYC).", "r²SCAN+rVV10 relaxation in our DFT code, with the learned potential PET-MAD choosing the steps, 5 runs (294 to 296 atoms): 150 to 1,491 s each on 16 vCPUs (AMD EPYC).", "a run of our DFT code that needed more memory, 9 runs (294 to 296 atoms): 205 to 968 s each on 16 vCPUs (AMD EPYC, Intel Xeon).", "r²SCAN+rVV10 single point in our DFT code, with a search for lower electronic states, 8 runs (294 to 296 atoms): 168 to 761 s each on 32 vCPUs (AMD EPYC).", "r²SCAN+rVV10 search for saddles and their ends in our DFT code, with the learned potential PET-MAD choosing the steps (296 atoms): 4,457 s on 16 vCPUs (AMD EPYC).", "r²SCAN+rVV10 single point in our DFT code, with a search for lower electronic states (296 atoms): 622 s on 16 vCPUs (AMD EPYC).", "r²SCAN+rVV10 relaxation of a molecule in our DFT code, with the learned potential PET-MAD choosing the steps (2 atoms): 20 s on 8 vCPUs (AMD EPYC).", "r²SCAN+rVV10 single point of a molecule in our DFT code, with a search for lower electronic states (2 atoms): 33 s on 8 vCPUs (AMD EPYC).", "rev-vdW-DF2 single point of a molecule in our DFT code, with a search for lower electronic states (2 atoms): 11 s on 8 vCPUs (Intel Xeon).", "RPBE single point of a molecule in our DFT code, with a search for lower electronic states (2 atoms): 6 s on 8 vCPUs (Intel Xeon).", "HSE06-D3(BJ) single point of a molecule in our DFT code, with a search for lower electronic states (2 atoms): 9 s on 8 vCPUs (Intel Xeon).", "rev-vdW-DF2 single point in our DFT code, with a search for lower electronic states (296 atoms): 166 s on 32 vCPUs (AMD EPYC).", "RPBE single point in our DFT code, with a search for lower electronic states (296 atoms): 274 s on 16 vCPUs (AMD EPYC).", "HSE06-D3(BJ) single point in our DFT code, with a search for lower electronic states (296 atoms): 45 s on one H200.", "rev-vdW-DF2 single points on 3 structures in our DFT code, with a search for lower electronic states (296 atoms): 1,678 s on 16 vCPUs (AMD EPYC).", "RPBE single points on 3 structures in our DFT code, with a search for lower electronic states (296 atoms): 1,207 s on 16 vCPUs (AMD EPYC).", "HSE06-D3(BJ) single points on 3 structures in our DFT code, with a search for lower electronic states (296 atoms): 146 s on one H200.", "r²SCAN+rVV10 force constants by finite differences in our DFT code, 4 runs (294 to 296 atoms): 1,881 to 10,295 s each on 16 vCPUs (AMD EPYC).", "r²SCAN+rVV10 force constants by finite differences in our DFT code (2 atoms): 24 s on 8 vCPUs (Intel Xeon)."]}